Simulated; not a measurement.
{"material": "amorphous B₀.₉Y₀.₁O₁.₅ on InSb", "family": "amorphous insulators on silicon, germanium and other cubic channels", "design": {"channel": "InSb", "host": "B", "guest": "Y", "share": 0.1, "nitrogen": 0}, "what": "one cell of amorphous B₀.₉Y₀.₁O₁.₅", "formula": "Y5B45O75", "method": "Quenched from the melt with the learned potential PET-MAD, which also gave the vibrations, and relaxed with its cell in r²SCAN (our DFT code). The gap with vibrations is from one snapshot, so its difference from the gap at rest is noisy. A gap is at Γ. It passes over one filled level for every 20 anions, and up to as many empty ones that are spread over fewer than ten atoms. The optical permittivity is from r²SCAN in VASP.", "check_against_measurements": {"summary": "This method failed its check, against internal photoemission from one group on 12 channels and photoemission from seven groups on silicon. Between channels, a change in the insulator's conduction edge over the channel's valence edge was 0.68 eV off (root mean square), where 0.5 was allowed and predicting no change gives 0.70. A change of insulator was 0.69 eV off for electrons, against 0.64, and 0.87 for holes, against 0.92. Without silica, both were about twice as far off as predicting no change. Against internal photoemission, the conduction edges of insulators other than silica lay 0.5 eV too low on silicon, on average, and 0.5 eV too high on germanium. Barriers for holes were 0.7 eV too high on average, and Al₂O₃'s and HfO₂'s on silicon 0.9 to 2.3 eV too high. Nine of the alloy channels weren't compared, SiGe among them. The channel's gap, which the barrier for electrons subtracts, is unchecked, as are the density, the permittivity and the bonds.", "properties": {}}, "caveats": ["By our own rule, a cell is partly crystallised if its cations' strongest Bragg peak is over half a perfect crystal's. Glassy ones have 0.15 to 0.4 of it, and some lie between.", "The hybrid's gaps of these glasses can miss those of real films by about 2 eV either way. Silica's is 9.9 eV against a measured 8.9 (Afanas'ev and Stesmans, 2000)."], "quench_ps": 13.8, "partly_crystallised": false, "density_g_cm3": 1.856, "optical_permittivity_zz": 2.113, "gap_ev": {"r2scan": 5.873, "hse06": 6.985, "dielectric_dependent_pbe0": 9.319, "dielectric_dependent_pbe0_with_vibrations": 8.923}, "cations": {"B": {"anions_around": 2.978, "median_bond_angstrom": 1.365}, "Y": {"anions_around": 6.4, "median_bond_angstrom": 2.341}}, "largest_force_left_ev_angstrom": 0.046, "structure_from_learned_potential": {"lattice_angstrom": [[12.564, 0.0, 0.0], [0.0, 12.564, 0.0], [0.0, 0.0, 12.564]], "sites_fractional": [["O", 0.7667, 0.5328, 0.3617], ["O", 0.577, 0.552, 0.7857], ["Y", 0.9912, 0.4522, 0.945], ["O", 0.826, 0.467, 0.9064], ["B", 0.304, 0.4454, 0.2646], ["O", 0.187, 0.5154, 0.5117], ["O", 0.0378, 0.0245, 0.5496], ["B", 0.3208, 0.4195, 0.9628], ["B", 0.2527, 0.531, 0.4276], ["O", 0.6667, 0.0229, 0.4088], ["O", 0.1521, 0.158, 0.6145], ["O", 0.1865, 0.3378, 0.5714], ["B", 0.5795, 0.4922, 0.6957], ["B", 0.0066, 0.6784, 0.4752], ["O", 0.0883, 0.368, 0.835], ["B", 0.4848, 0.2993, 0.028], ["O", 0.7773, 0.8036, 0.6404], ["Y", 0.9976, 0.9262, 0.0957], ["O", 0.8434, 0.4491, 0.5683], ["B", 0.5911, 0.2811, 0.7242], ["O", 0.2237, 0.2743, 0.7438], ["O", 0.5835, 0.8685, 0.1138], ["O", 0.2709, 0.4062, 0.8689], ["B", 0.6436, 0.27, 0.9109], ["O", 0.481, 0.7757, 0.8087], ["O", 0.8703, 0.0196, 0.1536], ["B", 0.4409, 0.7067, 0.7262], ["O", 0.4404, 0.1535, 0.3685], ["O", 0.445, 0.1011, 0.5504], ["O", 0.659, 0.2531, 0.8047], ["O", 0.5788, 0.3835, 0.693], ["B", 0.69, 0.0077, 0.3027], ["B", 0.5733, 0.8316, 0.8234], ["O", 0.4982, 0.5919, 0.9522], ["O", 0.8858, 0.3746, 0.1025], ["O", 0.3682, 0.3764, 0.2113], ["B", 0.2075, 0.4974, 0.0995], ["B", 0.9346, 0.1614, 0.9168], ["O", 0.7544, 0.7883, 0.1377], ["O", 0.183, 0.7238, 0.9404], ["B", 0.5712, 0.5399, 0.8964], ["O", 0.339, 0.8431, 0.3086], ["B", 0.5643, 0.649, 0.5751], ["Y", 0.357, 0.676, 0.9261], ["O", 0.5822, 0.5427, 0.5995], ["O", 0.7789, 0.3745, 0.2594], ["B", 0.1713, 0.6829, 0.3519], ["O", 0.5386, 0.2008, 0.6746], ["B", 0.1841, 0.2569, 0.6454], ["O", 0.3368, 0.967, 0.1057], ["B", 0.8765, 0.1927, 0.5943], ["O", 0.4927, 0.7093, 0.6309], ["B", 0.7364, 0.4226, 0.9351], ["B", 0.7938, 0.3594, 0.5326], ["O", 0.3946, 0.3488, 0.9961], ["O", 0.9415, 0.7872, 0.1791], ["O", 0.304, 0.4512, 0.3742], ["O", 0.9673, 0.062, 0.9469], ["O", 0.9376, 0.5944, 0.5074], ["O", 0.0295, 0.4395, 0.5793], ["O", 0.1097, 0.4814, 0.0674], ["B", 0.8848, 0.0877, 0.7506], ["B", 0.9413, 0.4938, 0.5519], ["O", 0.9372, 0.2464, 0.9842], ["O", 0.3814, 0.9817, 0.4237], ["O", 0.15, 0.9917, 0.1297], ["B", 0.6759, 0.8552, 0.17], ["B", 0.8435, 0.7619, 0.1979], ["O", 0.6832, 0.9054, 0.2658], ["O", 0.7283, 0.3133, 0.966], ["O", 0.5458, 0.25, 0.9525], ["B", 0.8042, 0.0992, 0.1732], ["Y", 0.7824, 0.7195, 0.4799], ["O", 0.8505, 0.0961, 0.648], ["B", 0.4213, 0.0791, 0.447], ["B", 0.1359, 0.43, 0.5545], ["B", 0.9556, 0.9684, 0.8835], ["O", 0.0242, 0.6164, 0.8837], ["O", 0.3118, 0.7794, 0.1333], ["O", 0.5142, 0.2902, 0.1325], ["O", 0.5271, 0.2633, 0.4963], ["Y", 0.9208, 0.9139, 0.5923], ["O", 0.2699, 0.0166, 0.2746], ["O", 0.2328, 0.504, 0.2077], ["B", 0.2777, 0.7884, 0.2374], ["B", 0.7572, 0.4224, 0.3544], ["O", 0.7976, 0.2644, 0.5855], ["B", 0.362, 0.8657, 0.0866], ["B", 0.1907, 0.3504, 0.8168], ["O", 0.9805, 0.8781, 0.9259], ["O", 0.639, 0.4717, 0.9467], ["O", 0.9767, 0.2046, 0.5584], ["B", 0.4645, 0.3275, 0.2212], ["O", 0.1815, 0.7472, 0.2654], ["O", 0.295, 0.5089, 0.0259], ["O", 0.9144, 0.9855, 0.7796], ["O", 0.434, 0.8369, 0.0074], ["O", 0.2604, 0.633, 0.3888], ["O", 0.6611, 0.9428, 0.5785], ["O", 0.718, 0.0919, 0.2417], ["O", 0.9768, 0.7716, 0.5156], ["B", 0.5032, 0.19, 0.574], ["B", 0.8335, 0.4268, 0.1816], ["B", 0.1014, 0.6731, 0.9117], ["O", 0.6348, 0.8698, 0.7459], ["B", 0.3305, 0.9493, 0.3347], ["O", 0.8967, 0.1735, 0.8148], ["O", 0.8168, 0.6945, 0.2897], ["O", 0.5144, 0.3188, 0.3175], ["O", 0.6047, 0.8546, 0.9265], ["O", 0.6222, 0.6931, 0.4964], ["O", 0.8411, 0.5365, 0.1856], ["O", 0.7386, 0.3603, 0.4396], ["B", 0.4944, 0.2457, 0.3941], ["B", 0.2465, 0.9945, 0.1692], ["O", 0.0734, 0.6607, 0.3935], ["O", 0.8025, 0.9002, 0.4589], ["B", 0.7097, 0.9539, 0.4813], ["B", 0.8077, 0.5873, 0.2754], ["B", 0.058, 0.1257, 0.5709], ["B", 0.69, 0.867, 0.6535], ["B", 0.5445, 0.852, 0.0148], ["B", 0.8713, 0.2678, 0.071], ["O", 0.8162, 0.2, 0.1299], ["O", 0.3542, 0.6549, 0.7566]]}, "structure_after_r2scan": {"lattice_angstrom": [[11.868, -0.124, 0.415], [-0.124, 12.372, -0.371], [0.415, -0.371, 13.009]], "sites_fractional": [["O", 0.7889, 0.5341, 0.3581], ["O", 0.5804, 0.5483, 0.8103], ["Y", 0.0032, 0.456, 0.9476], ["O", 0.8369, 0.4621, 0.899], ["B", 0.2974, 0.4214, 0.2664], ["O", 0.2042, 0.5411, 0.5202], ["O", 0.0513, 0.0421, 0.5482], ["B", 0.3445, 0.4233, 0.9821], ["B", 0.2551, 0.5378, 0.4237], ["O", 0.6614, 0.0216, 0.4043], ["O", 0.1652, 0.187, 0.6136], ["O", 0.2149, 0.3731, 0.5953], ["B", 0.5872, 0.4703, 0.7317], ["B", 0.0066, 0.6634, 0.4628], ["O", 0.1346, 0.3765, 0.8593], ["B", 0.5022, 0.3182, 0.0498], ["O", 0.7748, 0.8124, 0.6221], ["Y", 0.9888, 0.9094, 0.0573], ["O", 0.8491, 0.4438, 0.5984], ["B", 0.5895, 0.254, 0.7374], ["O", 0.2649, 0.2861, 0.7402], ["O", 0.5939, 0.8982, 0.0897], ["O", 0.3321, 0.3712, 0.8896], ["B", 0.6328, 0.2508, 0.9066], ["O", 0.4706, 0.7624, 0.8154], ["O", 0.8451, 0.0009, 0.1145], ["B", 0.4278, 0.6764, 0.748], ["O", 0.4319, 0.1714, 0.3702], ["O", 0.4193, 0.121, 0.5436], ["O", 0.6314, 0.1951, 0.8118], ["O", 0.5953, 0.3643, 0.7533], ["B", 0.6867, 0.0093, 0.2991], ["B", 0.5628, 0.8309, 0.8126], ["O", 0.5032, 0.6085, 0.9746], ["O", 0.8875, 0.366, 0.0874], ["O", 0.3675, 0.3407, 0.2301], ["B", 0.1941, 0.4916, 0.1079], ["B", 0.9416, 0.1488, 0.8996], ["O", 0.7373, 0.7787, 0.1295], ["O", 0.1665, 0.7623, 0.9636], ["B", 0.5763, 0.5448, 0.9182], ["O", 0.2778, 0.8753, 0.3051], ["B", 0.5652, 0.6041, 0.6022], ["Y", 0.3503, 0.6811, 0.9507], ["O", 0.5898, 0.5018, 0.6329], ["O", 0.835, 0.3679, 0.2669], ["B", 0.1686, 0.6625, 0.3333], ["O", 0.5403, 0.1978, 0.6605], ["B", 0.2101, 0.2823, 0.6519], ["O", 0.3245, 0.9888, 0.1094], ["B", 0.8686, 0.1958, 0.5997], ["O", 0.4785, 0.6623, 0.6515], ["B", 0.7394, 0.4175, 0.9282], ["B", 0.8027, 0.3602, 0.5427], ["O", 0.4232, 0.3955, 0.0453], ["O", 0.9346, 0.7793, 0.1542], ["O", 0.2883, 0.4442, 0.372], ["O", 0.9728, 0.0469, 0.9187], ["O", 0.9358, 0.591, 0.5182], ["O", 0.0434, 0.4665, 0.6086], ["O", 0.0865, 0.4936, 0.0922], ["B", 0.8846, 0.0807, 0.7375], ["B", 0.9461, 0.501, 0.575], ["O", 0.9476, 0.2326, 0.9714], ["O", 0.3227, 0.0176, 0.4198], ["O", 0.1244, 0.9991, 0.1219], ["B", 0.6699, 0.8644, 0.1549], ["B", 0.8303, 0.7551, 0.1827], ["O", 0.6662, 0.9092, 0.2539], ["O", 0.7287, 0.3044, 0.9346], ["O", 0.5351, 0.2519, 0.9668], ["B", 0.7968, 0.0903, 0.1556], ["Y", 0.7778, 0.7119, 0.4708], ["O", 0.8429, 0.0948, 0.6439], ["B", 0.39, 0.1037, 0.4445], ["B", 0.1556, 0.459, 0.5753], ["B", 0.9525, 0.9534, 0.8529], ["O", 0.0369, 0.6197, 0.889], ["O", 0.3077, 0.7976, 0.133], ["O", 0.5439, 0.3036, 0.1439], ["O", 0.5383, 0.2702, 0.495], ["Y", 0.9282, 0.9176, 0.5652], ["O", 0.2322, 0.0534, 0.2665], ["O", 0.2338, 0.4752, 0.2038], ["B", 0.2524, 0.8003, 0.2304], ["B", 0.8003, 0.4216, 0.3578], ["O", 0.7828, 0.2619, 0.5862], ["B", 0.3552, 0.8874, 0.0867], ["B", 0.2397, 0.3484, 0.8302], ["O", 0.9675, 0.8599, 0.889], ["O", 0.643, 0.4741, 0.962], ["O", 0.9776, 0.22, 0.5727], ["B", 0.4805, 0.3242, 0.2338], ["O", 0.173, 0.7223, 0.2493], ["O", 0.2754, 0.5106, 0.0212], ["O", 0.9143, 0.976, 0.7548], ["O", 0.4304, 0.8574, 0.0042], ["O", 0.2656, 0.6331, 0.3731], ["O", 0.6427, 0.9352, 0.5624], ["O", 0.7278, 0.0944, 0.2462], ["O", 0.9815, 0.7672, 0.4861], ["B", 0.5001, 0.198, 0.5668], ["B", 0.852, 0.4193, 0.1775], ["B", 0.0976, 0.6955, 0.923], ["O", 0.6108, 0.8679, 0.7256], ["B", 0.2786, 0.9853, 0.3295], ["O", 0.9028, 0.166, 0.8048], ["O", 0.8034, 0.6947, 0.2755], ["O", 0.5335, 0.3283, 0.3248], ["O", 0.6046, 0.8678, 0.9056], ["O", 0.627, 0.6454, 0.5226], ["O", 0.8351, 0.5288, 0.1755], ["O", 0.7826, 0.3648, 0.4416], ["B", 0.5016, 0.2575, 0.3977], ["B", 0.2205, 0.0162, 0.1649], ["O", 0.0673, 0.6243, 0.3774], ["O", 0.8012, 0.898, 0.4434], ["B", 0.7017, 0.951, 0.4694], ["B", 0.8096, 0.5853, 0.2661], ["B", 0.0678, 0.1466, 0.5754], ["B", 0.677, 0.8691, 0.6371], ["B", 0.5478, 0.873, 0.9989], ["B", 0.8773, 0.2562, 0.0583], ["O", 0.8112, 0.1911, 0.1138], ["O", 0.3383, 0.6267, 0.7925]]}, "run_times": ["r²SCAN and HSE06 on the channel's crystal in our DFT code (8 atoms): 59 s on 16 vCPUs (AMD EPYC).", "melt, quench and vibrations of the glass with PET-MAD, 6 runs (125 atoms): 1,963 to 2,619 s each on 4 vCPUs (AMD EPYC).", "r²SCAN relaxation of the glass in our DFT code, 6 runs (125 atoms): 328 to 1,206 s each on 16 vCPUs (Intel Xeon).", "levels of the glass in our DFT code, once with HSE06 and twice with dielectric-dependent PBE0, 6 runs (125 atoms): 418 to 707 s each on 16 vCPUs (Intel Xeon).", "melt and quench of the insulator on the channel with PET-MAD, 10 runs (325 atoms): 1,484 to 2,326 s each on 16 vCPUs (AMD EPYC, Intel Xeon).", "r²SCAN relaxation of the stack in our DFT code, 10 runs (325 atoms): 506 to 1,696 s each on 16 vCPUs (AMD EPYC, Intel Xeon)."]}